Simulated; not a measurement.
{"formula": "Sc2Br2Cl", "space_group": "C2/m", "property": "band gap", "method": {"name": "HSE06, without phonons or spin–orbit coupling, but for the values that name the coupling", "program": "dft", "known_error": "In our tests on 150 semiconductors to which it gave 1 to 4 eV, HSE06 missed the measured gap by 0.3 eV on average, and was up to about 1 eV too narrow in ionic ones."}, "notes": ["HSE06's band edges were sought on its k-mesh, at points where the ground state's bands lie at or near their edges, and where its own levels pointed to a narrower gap. So a place that symmetry doesn't fix is usually taken from those bands, and is only rough.", "Coordinates of k are in the reciprocal axes of the conventional cell."], "structure": {"cell": {"a": 16.156, "b": 3.602, "c": 9.593, "beta": 108.4}, "sites": [["Sc", "4i", 0.0747, 0, 0.2518], ["Sc", "4i", 0.4157, 0, 0.0337], ["Br", "4i", 0.2048, 0, 0.1377], ["Br", "4i", 0.3673, 0, 0.5383], ["Cl", "4i", 0.0828, 0, 0.7678]], "relaxed_in": "r²SCAN+rVV10", "starting_structure": "a calculated one from the Open Quantum Materials Database"}, "values": {"band_gap_eV": 1.16, "gap_type": "indirect", "valence_top_at": "Γ", "conduction_bottom_at": "near k = (0.01, 0.45, 0.49)", "least_direct_gap_eV": 1.31, "least_direct_gap_at": "Γ", "band_gap_with_spin_orbit_eV": 1.16}, "ground_state": {"method": "r²SCAN+rVV10", "program": "dft", "energy_above_hull_meV_per_atom": 1, "band_gap_eV": 0.72, "magnetic_order": "none"}, "notes_on_the_results": {"notes": ["Spin–orbit coupling doesn't change the gap in r²SCAN on this structure, and so is taken not to change HSE06's."]}, "run_times": {"this_property": ["HSE06 single point with band energies (10 atoms, 60 k-points, bands at 5 k-points): 25 s on 16 vCPUs (Intel Xeon).", "r²SCAN single point (10 atoms, 60 k-points): 7 s on 4 vCPUs (Intel Xeon 6975P-C).", "r²SCAN single point (10 atoms, 160 k-points): 3 s on one H100 GPU.", "r²SCAN single point with band energies, 3 runs (10 atoms, 96 k-points): from 8 s (bands at 15 k-points) to 17 s (bands at 138 k-points) on 4 vCPUs, summing to 38 s.", "r²SCAN+SOC single point with band energies (10 atoms, 60 k-points, with a search for the band edges over many further k-points): 38 s on 16 vCPUs (AMD EPYC).", "Together these used 20 vCPU-minutes and 3 s of an H100.", "Of these, the runs added for a study of the band edges with spin–orbit coupling (methods run: r²SCAN, r²SCAN+SOC) used 13 vCPU-minutes and 3 s of an H100.", "A calculation may also rest on runs that weren't added for it."]}}